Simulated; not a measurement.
{"formula": "AgNiCrF6", "space_group": "P-31c", "property": "band gap", "method": {"name": "HSE06, without phonons or spin–orbit coupling", "program": "dft", "known_error": "In our tests on 44 magnetic insulators of 3d metals, HSE06 missed the measured gap, mostly an edge of absorption, by 0.7 eV on average, and was usually too wide."}, "notes": ["The least direct gap is taken within one spin.", "HSE06's band edges were sought on its k-mesh, at points where the ground state's bands lie at or near their edges, and where its own levels pointed to a narrower gap. So a place that symmetry doesn't fix is usually taken from those bands, and is only rough.", "Excitations within a partly filled d shell can absorb light far below this gap.", "Coordinates of k are in the reciprocal axes of the conventional cell.", "The remaining notes are on the crystal's structure and ground state.", "r²SCAN+U can choose the wrong magnetic order, or give one to a crystal that really has none."], "caution": "The crystal's structure or ground state is in some doubt; see the notes after the results.", "values": {"band_gap_eV": 4.65, "gap_type": "indirect", "valence_top_at": "M", "conduction_bottom_at": "near k = (0.66, −0.33, 0.31)", "least_direct_gap_eV": 4.72, "least_direct_gap_at": "near k = (0.65, −0.3, 0.32)", "sizes_of_the_largest_moments_within_atomic_spheres_μB": {"Cr": 2.44, "Ni": 1.76}}, "structure": {"cell": {"a": 5.212, "c": 10.395}, "sites": [["Ag", "2b", 0, 0, 0], ["Ni", "2c", "1/3", "2/3", 0.25], ["Cr", "2d", "2/3", "1/3", 0.25], ["F", "12i", 0.0134, 0.3723, 0.6485]], "relaxed_in": "r²SCAN+U (U = 2.4 eV on Ni and 1 eV on Cr)", "starting_structure": "a calculated one from the Alexandria database"}, "ground_state": {"method": "r²SCAN+U", "program": "dft", "energy_above_hull_meV_per_atom": 27, "band_gap_eV": 3.02, "magnetic_order": "ferrimagnetic", "kind_of_order_is_decided_in_this_method": false}, "notes_on_the_results": {"notes": ["Both edges belong to the majority spin.", "The remaining notes are on the crystal's structure and ground state.", "The magnetic order is undecided, since the lowest states are too close to rank with confidence.", "The gap depends on the order: in r²SCAN+U and on the same k-points, another state, with opposed spins and no net moment, has a gap that is 0.16 eV wider."]}, "run_times": {"this_property": ["HSE06 single point with band energies (18 atoms, 32 k-points, bands at 3 k-points, spin-polarised): 58 s on 16 vCPUs (AMD EPYC)."]}}